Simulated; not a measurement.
{"formula": "C13H10FNO", "space_group": "P2_1", "property": "refractive index and optical absorption", "method": {"name": "r²SCAN+rVV10 by independent particles, moved to HSE06's gap, without excitons, local fields, phonons or spin–orbit coupling", "program": "dft", "known_error": "In our tests on three crystals of molecules or rare-gas atoms the refractive index was 6 to 9% too high, partly because their relaxed cells are denser than the measured ones."}, "notes": ["Local fields, which are strong in a molecule or a molecular ion, would lower the index most along its bonds, and can halve the birefringence, though they hardly changed a carbonate's.", "The onsets rest on HSE06's gap, which is too narrow in such crystals, and leave out excitons, which lower a real edge and so take back much of that error, or reverse it. In our two tests, that gap lay 0.3 and 0.4 eV above the measured edge of absorption.", "Coordinates of k are in the reciprocal axes of the conventional cell.", "The remaining notes are on the crystal's structure and ground state.", "In a crystal of molecules, the gap in r²SCAN+rVV10 was typically 35 to 45% narrower than by G₀W₀ in our tests."], "structure": {"cell": {"a": 5.447, "b": 6.122, "c": 14.561, "beta": 98.57}, "sites": [["C", "2a", -0.01, 0, 0.1751], ["C", "2a", 0.0332, 0.6927, 0.8756], ["C", "2a", 0.1424, 0.2474, 0.0677], ["C", "2a", 0.1825, 0.169, 0.4348], ["C", "2a", 0.1921, 0.8613, 0.1714], ["C", "2a", 0.1996, 0.3471, 0.3778], ["C", "2a", 0.3396, 0.1062, 0.0626], ["C", "2a", 0.3551, 0.0016, 0.4359], ["C", "2a", 0.3672, 0.9144, 0.1142], ["C", "2a", 0.3811, 0.3671, 0.3204], ["C", "2a", 0.4123, 0.5525, 0.2562], ["C", "2a", 0.4454, 0.6979, 0.6753], ["C", "2a", 0.457, 0.5169, 0.619], ["H", "2a", 0.0469, 0.6322, 0.2509], ["H", "2a", 0.0374, 0.1647, 0.4781], ["H", "2a", 0.1476, 0.4532, 0.782], ["H", "2a", 0.124, 0.3981, 0.0281], ["H", "2a", 0.1877, 0.8015, 0.8704], ["H", "2a", 0.3442, 0.8609, 0.4804], ["H", "2a", 0.3006, 0.7148, 0.7182], ["H", "2a", 0.3216, 0.387, 0.6186], ["H", "2a", 0.4771, 0.1451, 0.0185], ["H", "2a", 0.5236, 0.8082, 0.1114], ["O", "2a", 0.3841, 0.0867, 0.7681], ["N", "2a", 0.2065, 0.6735, 0.2272], ["F", "2a", 0.0328, 0.51, 0.3814]], "relaxed_in": "r²SCAN+rVV10", "starting_structure": "a measured one from the Crystallography Open Database"}, "values": {"refractive_index_at_long_wavelengths": 1.83, "electronic_permittivity": 3.35, "refractive_index_at_589_nm": 1.9, "refractive_index_at_589_nm_by_polarisation": {"at 39° from c": 1.72, "at 31° from a": 1.98, "along b": 1.99}, "birefringence_at_long_wavelengths": 0.246, "birefringence_at_589_nm": 0.27, "abbe_number": 16, "onset_of_direct_absorption_at_1_per_μm_eV": 3.77, "onset_above_band_gap_eV": 0.17, "onset_of_direct_absorption_at_10_per_μm_eV": 3.81, "direct_absorption_at_589_nm_per_μm": 0, "efficiency_of_an_ideal_solar_cell_0.5_μm_thick_by_direct_absorption_percent": 0.3}, "ground_state": {"method": "r²SCAN+rVV10", "program": "dft", "energy_above_hull_meV_per_atom": 225, "magnetic_order": "none"}, "notes_on_the_results": {"notes": ["Every transition is moved up by 0.73 eV, which makes the least direct gap 3.77 eV, as in HSE06. The band gap in HSE06 is 3.60 eV, and without phonons nothing is absorbed between the two.", "The transition across r²SCAN+rVV10's least direct gap, at the zone-boundary point k = (0.5, 0, −0.5), is weak: its Kane energy 2|p|²/m is 0.21 eV, as a mean over polarisations. The first transition at that point whose mean Kane energy is 1 eV or more lies 1.45 eV higher. But absorption is strong just above that gap, so the transition across the least direct gap doesn't describe the edge.", "Some polarisation reaches 1 per μm at 3.77 eV, and at 4.09 eV all of them do, a spread of 0.32 eV. The first polarisation lies along b and the last at 26° from a, 90° apart.", "Up to 11 eV, the mean ε₂, smoothed by 0.1 eV, has peaks of 3.2 at 4.1 eV, 4.6 at 5.5 eV and 4.9 at 6.1 eV.", "The remaining notes are on the crystal's structure and ground state.", "Its volume ends 8% smaller and its cell's c ends 6% shorter than in the measured structure from which it began. The calculation leaves out thermal and zero-point expansion."]}, "run_times": {"this_property": ["HSE06 single point with band energies (52 atoms, 24 k-points, bands at 5 k-points): 48 s on 32 vCPUs (Intel Xeon).", "r²SCAN+rVV10 single point with independent-particle optics (52 atoms, 40 k-points, 20-point k-mesh for the optics, 201 bands, k·p interpolation between the k-points): 50 s on 16 vCPUs (Intel Xeon).", "r²SCAN+rVV10 single point with independent-particle optics (52 atoms, 40 k-points, 1 k-point for the optics, 72 empty bands): 32 s on 16 vCPUs (Intel Xeon).", "Together these used 47 vCPU-minutes."]}}